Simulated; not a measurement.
{"film": "amorphous InGaZnO₄ (cooled at 270 K/ps)", "defect": "one added O", "series": "Added O atoms in amorphous InGaZnO₄ (cooled at 270 K/ps), from site to site", "method": "Plane-wave PAW DFT in our DFT code, at the one k-point (¼, ¼, ¼) and at the film's own fixed lattice. r²SCAN found the structures, with the middle of a smooth cutoff at 330 eV in the searches and then at 540 eV. HSE06, DD-PBE0 and HISS are single points at those structures, at 510 eV. DD-PBE0 has 1/ε∞ = 0.279 of exact exchange, by the film's calculated ε∞, and HISS is a double range-separated hybrid. An even number of electrons was relaxed without spin, and then tested for a lower magnetic state in r²SCAN, but in the hybrids only at a peroxide's saddles with a narrow gap. \"HSE06, relaxed\" is no single point, but has each structure converged again in HSE06. At each charge DFT relaxed starting structures about the site. Where a first round of those gave a form of the wanted sort, with an even number of electrons, a learned potential proposed more. The lowest form of that sort was taken, which needn't be the lowest in the cell. Where hops were searched, it then settled, step by step, into any lower minimum that it reaches with its charge kept, either over less than 0.2 eV or, if that minimum is no hop away, by a way no higher than its lowest hop. The film wasn't annealed about it. At −2 the added O is an oxide ion like the rest, and is taken to be the one that is left over when all O are matched to the perfect film's sites by the least movement. At 0 two O are bonded, as a peroxide. The first starts lay within about 3.5 Å of the chosen O, and were followed wherever they relaxed to. The charge −1, which has one hole within 4.2 Å of the added O, was searched from their forms. A single hole counts as trapped if two atoms have at least 0.45 of its spin in r²SCAN, by Hirshfeld's moments. r²SCAN tends to spread a hole, and to distort the film too little about it. It may find none where a hybrid would, and the hybrids' single points may bind one too weakly. That, or a missed form, would make the correlation energy U too low. So a hole was also relaxed in HSE06 directly, with the metals pushed back from one O near the defect, and the spin set there. It began from r²SCAN's lowest minimum, or from the form with no hole, and r²SCAN's starts may include its result. In \"HSE06, relaxed\", levels and comparisons between sites take the lower of the two forms, unless that hole went over 4.2 Å away. Where it's over 0.1 eV the lower, those comparisons leave out the other methods' values that involve this charge, as a film's means always do. They leave out those values in every method where HSE06's hole didn't stay at the defect, and r²SCAN's lies over 0.2 eV above one that spread or went elsewhere. A formation energy has the Fermi level at the same method's conduction edge, counts O from ½O₂ at rest, and has Kumagai and Oba's correction for a charge's images. A level (q/q′) is the Fermi level at which those charges' lowest forms tie. Unless they say otherwise, levels are counted from the same method's conduction edge in the perfect cell, with its atoms at rest, so a positive one is in the band. The valence edge is that cell's highest filled level, and a level under it means that the holes would rather be in the band. Two charges' forms may lie at different places, and what is calculated from both then includes the energy of that move. The edges are from a 2×2×2 mesh through Γ. Electrons that spread over more than a quarter of the atoms are the band's, and give no value. Atoms' charges and spins, lengths and harmonic wavenumbers are r²SCAN's, the last with all but the defect's own atoms held. A free energy adds the ideal gases, those atoms' modes and an O₂'s spin states, less the chosen O's three modes for each O of the film that those atoms include or replace, and no other change in the film's vibrations or edges. To see whether the glass itself had relaxed, each of r²SCAN's forms was undone and relaxed, which can miss a gain. A form one hop away wasn't, and may include one. It's the end of a hop that was recorded, and others may end lower. In, Ga and Zn count as bonded to O, F or N within 2.65, 2.35 and 2.5 Å, and to Cl within 0.35 more. Two anions are bonded within 2.1 Å, or 2.3 with Cl. A metal's count of O leaves out an added O₂. Its bond to O is broken or made if it passes that length by 0.15 Å on both sides. Coordinates are in Å from the middle of the defect's anions, or from the O that has most of a lone hole, as are a form's distances to the chosen site and to other forms. The film's change leaves out any atom that is added or taken out, with its bonds.", "film's_making": "The film is modelled by 8 cubic, periodic and stoichiometric cells of 168 atoms, with no surface and no hydrogen of their own. A learned potential cooled each from a melt, at 270 K/ps from 1,900 to 700 K, at no pressure. r²SCAN relaxed the cells to zero pressure, though a cube keeps a shear stress of about 1 GPa, and aged them: it put a vacancy (neutral, and +2) or a proton at each O, or a hydride beside each metal atom, relaxed, undid that and relaxed again, and kept any form that was over 0.04 eV lower with no O–O or metal–metal bond. A wider search can still find lower ones. A sputtered or ALD film isn't made so, and its structure may differ.", "known_errors": "At 30 sites of ten such defects in three compositions, r²SCAN's search was repeated with up to twice the starts and other random shakes. Of their 55 forms, 51 kept their energy within 0.05 eV. The other four differed by 0.3 to 0.5 eV (20 to 35% of r²SCAN's mean gap), two each way, so a search can miss a lower form. In cells four times as large, relaxed again in r²SCAN at the lower cutoff and with no new search, 55 formation energies moved by 0.13 eV, and 39 levels by 0.12 (root mean squares; both about 9% of that gap). Those of charged added O, of two holes and of two trapped electrons moved by up to 0.5. At the same structures, 16 r²SCAN levels differed in VASP by 0.04 eV, and 47 formation energies by 0.08 (root mean squares; 3 and 6% of that gap). From each method's conduction edge, 27 two-electron levels of added O, and of N, F or Cl in an O's place, lay on average 0.60 eV higher in r²SCAN than in the RPA with G₀W₀'s edge, and 0.42 higher in HSE06 (20 and 14% of G₀W₀'s gap). DD-PBE0's and HISS's differed from the RPA's by 2 and 4% of it (root mean squares).", "lab_check": "No energy or level of this defect in an amorphous film was compared with a measurement, so those and their trends with composition are unchecked. We found no sound measured energy of a peroxide of In, Ga or Zn. In crystals, the enthalpies of making Li₂O₂, SrO₂ and BaO₂ from their metals' oxides and O₂ were compared with measured ones, at 298 K and with r²SCAN's harmonic modes. HSE06's were too high by 0.29 eV for each added O (a root mean square; 49% of their size), which misses our bar of 0.2 eV, DD-PBE0's by 49%, HISS's by 41% and r²SCAN's by 27%. HSE06's changes between metals were off by 17% of the measured changes, within our bar of 50%. HSE06's gap of amorphous InGaZnO₄ is 21% under measured ones, and DD-PBE0's and HISS's are 8 to 9% over.", "cell": {"atoms": "In24 Ga24 Zn24 O96", "side_Å": 12.9, "film's_density_g/cm³": 5.75}, "site": "cell 7, site 145, an O that was chosen at random, apart from its cell's others", "cell's_gap_eV": {"r²SCAN": 1.48, "HSE06": 2.6, "DD-PBE0": 3.58, "HISS": 3.5, "HSE06, relaxed": 2.66}, "calculated_static_permittivity_in_the_correction": 12.3, "charges": [{"charge": "0", "starting_structures": "42", "it_is": "a peroxide ion", "bonds": ["O–O at 1.518 Å"], "its_anions": [{"atom": "O", "its_metals_(and_how_many_O_each_has)": "Zn at 2.00 Å (5 O), In at 2.07 Å (6 O), Ga at 2.30 Å (5 O)", "Bader_charge_e": -0.73}, {"atom": "O", "its_metals_(and_how_many_O_each_has)": "Ga at 1.95 Å (5 O), In at 2.31 Å (6 O), In at 2.56 Å (6 O)", "Bader_charge_e": -0.72}], "from_the_chosen_site_Å": 0.24, "film's_change": {"furthest_move": "O by 0.53 Å", "move_over_0.5_Å": "1 O", "bonds_broken": "1 Zn–O"}, "atoms_within_3.5_Å_xyz": "O 0.73 0.20 -0.10; O -0.73 -0.20 0.10; Ga -0.17 -1.74 -0.96; In 0.90 0.52 1.94; Zn 0.84 1.10 -1.88; O 0.10 -0.69 -2.44; In -2.08 1.66 0.14; O -0.31 2.28 1.41; O 1.13 -2.66 -0.10; O -0.59 2.54 -1.26; O 2.40 -1.00 1.97; Ga 2.71 -1.80 0.31; O -1.81 -2.52 -1.28; O -0.60 0.35 3.30; O 3.13 -0.72 -1.11", "its_own_atoms'_wavenumbers_cm⁻¹": [828, 583, 479, 316, 261, 181], "formation_energy_eV": {"r²SCAN": 0.98, "HSE06": 1.14, "DD-PBE0": 1.12, "HISS": 1.02, "HSE06, relaxed": 1.13}, "to_add_for_a_free_energy_eV": {"against": "0.2 bar of O₂"}}, {"charge": "−1", "starting_structures": "15, of which 14 spread the hole over many atoms", "its_anions": [{"atom": "O", "its_metals_(and_how_many_O_each_has)": "Zn at 1.94 Å (5 O), In at 2.09 Å (6 O), Ga at 2.23 Å (5 O)", "Bader_charge_e": -1.0, "spin": 0.52}], "atoms_with_at_least_0.1_of_the_hole's_spin": [{"atom": "O", "its_metals_(and_how_many_O_each_has)": "Zn at 1.94 Å (5 O), In at 2.09 Å (6 O), Ga at 2.23 Å (5 O)", "Bader_charge_e": -1.0, "spin": 0.52, "is_the_defect's_own_atom": true}, {"atom": "O", "its_metals_(and_how_many_O_each_has)": "Ga at 1.87 Å (5 O), In at 2.18 Å (6 O), In at 2.23 Å (6 O)", "Bader_charge_e": -1.12, "spin": 0.34, "from_the_first_Å": 2.32, "is_the_defect's_own_atom": false}, {"atom": "O", "its_metals_(and_how_many_O_each_has)": "Ga at 1.84 Å (4 O), Ga at 1.86 Å (4 O), Zn at 1.98 Å (4 O)", "Bader_charge_e": -1.25, "spin": 0.12, "from_the_first_Å": 2.44, "is_the_defect's_own_atom": false}], "from_the_chosen_site_Å": 1.55, "film's_change": {"furthest_move": "O by 0.81 Å", "move_over_0.5_Å": "1 O", "bonds_broken": "1 Zn–O"}, "atoms_within_3.5_Å_xyz": "O 0.00 0.00 0.00; Zn -0.47 1.03 -1.58; In -0.51 0.32 2.00; Ga -1.46 -1.61 -0.52; O -2.18 -0.36 0.68; Ga 1.42 -1.87 0.54; O 2.07 -0.92 -0.89; O -1.40 -0.69 -2.15; O -0.16 -2.75 0.14; O 1.13 -1.13 2.24; O 1.52 1.91 -1.53; Ga 2.84 0.76 -0.75; O -1.62 2.19 1.65; O -1.89 2.41 -1.00; Zn 1.63 2.62 1.52; O 0.95 1.53 2.95; O 3.05 1.32 1.00", "formation_energy_eV": {"r²SCAN": 0.18, "HSE06": 0.4, "DD-PBE0": -0.01, "HISS": -0.02, "HSE06, relaxed": 0.36}, "of_which_the_images'_correction_in_r²SCAN_eV": 0.12, "the_hole_as_it_relaxed_in_HSE06_directly,_with_that_method's_lengths_and_spins": {"its_anions": [{"atom": "O", "its_metals_(and_how_many_O_each_has)": "Ga at 1.94 Å (5 O), Zn at 2.04 Å (4 O), In at 2.26 Å (6 O), In at 2.29 Å (5 O)"}], "atoms_with_at_least_0.1_of_the_hole's_spin": [{"atom": "O", "its_metals_(and_how_many_O_each_has)": "Zn at 1.95 Å (4 O), In at 2.09 Å (5 O)", "spin": 0.88, "is_the_defect's_own_atom": false}], "from_the_chosen_site_Å": 1.78, "from_the_other_charges'_forms_Å": {"0": 2.0, "−2": 0.0}, "film's_change": {"furthest_move": "Ga by 1.27 Å", "move_over_0.5_Å": "1 Ga, 5 O, 3 Zn and 1 In", "bonds_broken": "2 In–O, 1 Ga–O and 3 Zn–O", "bonds_made": "1 In–O, 2 Ga–O and 2 Zn–O"}, "formation_energy_eV": {"HSE06, relaxed": 0.52}}}, {"charge": "−2", "starting_structures": "48", "it_is": "an oxide ion", "its_anions": [{"atom": "O", "its_metals_(and_how_many_O_each_has)": "Ga at 1.96 Å (5 O), Zn at 2.09 Å (4 O), In at 2.22 Å (6 O), In at 2.29 Å (5 O)", "Bader_charge_e": -1.29}], "from_the_chosen_site_Å": 1.78, "film's_change": {"furthest_move": "Ga by 1.33 Å", "move_over_0.5_Å": "1 Ga, 3 Zn and 6 O", "bonds_broken": "1 In–O, 1 Ga–O and 2 Zn–O", "bonds_made": "2 Ga–O and 2 Zn–O"}, "atoms_within_3.5_Å_xyz": "O 0.00 0.00 0.00; Ga 1.65 -0.75 -0.75; Zn -0.92 -1.15 1.49; In -0.48 2.16 0.12; In -1.15 -0.32 -1.95; O 0.33 -2.00 -1.69; O -2.16 1.31 -0.98; O 2.78 0.70 -0.05; O 1.89 0.14 -2.38; O 0.66 -1.55 2.61; O 1.27 2.86 1.38; O -1.64 -2.95 0.71; In 2.65 1.18 1.89; O 2.92 -1.92 -0.04; O -2.47 -0.64 2.40", "its_own_atoms'_wavenumbers_cm⁻¹": [507, 386, 360], "formation_energy_eV": {"r²SCAN": -0.87, "HSE06": -0.86, "DD-PBE0": -1.63, "HISS": -1.47, "HSE06, relaxed": -0.94}, "of_which_the_images'_correction_in_r²SCAN_eV": 0.42, "to_add_for_a_free_energy_eV": {"against": "0.2 bar of O₂"}}], "between_the_charges'_forms_in_r²SCAN_Å": {"0 and −1": 1.3, "0 and −2": 2.0, "−1 and −2": 3.3}, "levels_from_the_conduction_edge_eV": {"(0/−2)": {"r²SCAN": -0.92, "HSE06": -1.0, "DD-PBE0": -1.38, "HISS": -1.24, "HSE06, relaxed": -1.04}, "(0/−1)": {"r²SCAN": -0.8, "HSE06": -0.74, "DD-PBE0": -1.13, "HISS": -1.03, "HSE06, relaxed": -0.77}, "(−1/−2)": {"r²SCAN": -1.05, "HSE06": -1.26, "DD-PBE0": -1.62, "HISS": -1.46, "HSE06, relaxed": -1.3}}, "those_levels_over_the_valence_edge_eV": {"(0/−2)": {"r²SCAN": 0.56, "HSE06": 1.6, "DD-PBE0": 2.2, "HISS": 2.26, "HSE06, relaxed": 1.62}, "(0/−1)": {"r²SCAN": 0.68, "HSE06": 1.86, "DD-PBE0": 2.45, "HISS": 2.47, "HSE06, relaxed": 1.89}, "(−1/−2)": {"r²SCAN": 0.43, "HSE06": 1.34, "DD-PBE0": 1.96, "HISS": 2.05, "HSE06, relaxed": 1.36}}, "correlation_energy_U,_the_second_electron's_level_less_the_first's_eV": {"r²SCAN": -0.25, "HSE06": -0.52, "DD-PBE0": -0.49, "HISS": -0.42, "HSE06, relaxed": -0.53}, "stablest_of_these_charges_at_the_conduction_edge,_before_any_hop": {"r²SCAN": "−2", "HSE06": "−2", "DD-PBE0": "−2", "HISS": "−2", "HSE06, relaxed": "−2"}, "those_methods_agree_on_it": true, "notes": ["At charge −2, this is the form into which it settled while its hops were searched, 0.04 eV under the first search's lowest in r²SCAN.", "At charge −2, the film doesn't go back once the defect is undone, but in r²SCAN stays 0.49 eV over where it began."], "note_on_the_runs": "A run of rough relaxations has up to four, with the time of all and the steps of the longest.", "run_times": ["rough r²SCAN relaxations of a search, in our DFT code, 46 runs (168 to 169 atoms): 97 to 1,871 s each on 4 vCPUs (AMD EPYC, Intel Xeon).", "relaxations with a learned potential, and not DFT, 2 runs (169 atoms): 7 to 8 s each on one shared H100.", "r²SCAN relaxation and single point, in our DFT code, 6 runs (168 to 169 atoms): 179 to 481 s each on 8 vCPUs (AMD EPYC, Intel Xeon).", "single points in HSE06, DD-PBE0, HISS, with the search for lower states, in our DFT code, 4 runs (169 atoms): 40 to 141 s each on one H100.", "HSE06 relaxation and single point, in our DFT code, 6 runs (169 atoms): 23 to 81 s each on one H100.", "r²SCAN force constants by finite differences, in our DFT code, 4 runs (168 to 169 atoms): 179 to 516 s each on 8 vCPUs (AMD EPYC, Intel Xeon).", "the molecule O₂ in each method, in our DFT code (2 atoms): 69 s on one H200.", "rough r²SCAN relaxations of a search, in our DFT code (168 atoms): 44 s on 8 vCPUs (AMD EPYC).", "r²SCAN relaxation and single point, in our DFT code (168 atoms): 13 s on one H200.", "single points in HSE06, DD-PBE0, HISS, with the search for lower states, in our DFT code (168 atoms): 37 s on one H200.", "HSE06 relaxation and single point, in our DFT code (168 atoms): 21 s on one H200.", "single points in r²SCAN, HSE06, DD-PBE0, HISS, with the search for lower states, in our DFT code (168 atoms): 123 s on one H200.", "single points in HSE06, with the search for lower states, in our DFT code (168 atoms): 37 s on one H200."]}